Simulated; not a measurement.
{"formula": "C9H12CuN4O6", "space_group": "P-1", "property": "Bader charges", "method": {"name": "r²SCAN+rVV10, with Bader's analysis of the density", "program": "our DFT code", "known_error": "In our tests on over 100 crystals, our DFT code's and VASP's mean charges of an element differed by 0.01 e in the median, and by about 0.3 e at most, in perchlorates, where our DFT code's match a calculation with all the electrons."}, "notes": ["Sites are numbered by element in the order of the structure's list, and are given only where an element's atoms differ by 0.05 e or more.", "A Bader charge is not an oxidation state: in a salt it's usually smaller, and in an alloy it also counts how the atoms share the space.", "Our own script averages the atoms' charges, and gives any maximum of the density on a bond between two like atoms of a non-metal or metalloid to those atoms.", "The remaining notes are on the crystal's structure and ground state.", "r²SCAN binds monovalent Cu in oxides too weakly against divalent Cu and the metal, by about 0.1 eV for each Cu atom in our test against measurement. So it makes Cu₂O unstable against CuO and Cu, though the real one is stable.", "Without a U, the gap in r²SCAN+rVV10 of a compound with moments on an open d shell can be several times too narrow.", "r²SCAN+rVV10 can choose the wrong magnetic order, or give one to a crystal that really has none."], "caution": "The crystal's structure or ground state is in some doubt; see the notes after the results.", "structure": {"cell": {"a": 7.769, "b": 9.419, "c": 9.493, "alpha": 116, "beta": 100.87, "gamma": 96.16}, "sites": [["Cu", "2i", 0.1269, 0.2797, 0.0461], ["C", "2i", -0.0168, 0.5143, 0.3079], ["C", "2i", 0.0418, 0.6637, 0.439], ["C", "2i", 0.0708, 0.9389, 0.2626], ["C", "2i", 0.194, 0.8248, 0.1864], ["C", "2i", 0.2737, 0.5707, 0.3579], ["C", "2i", 0.3438, 0.8488, 0.5944], ["C", "2i", 0.3733, 0.8207, 0.8495], ["C", "2i", 0.3947, 0.2042, 0.2556], ["C", "2i", 0.5038, 0.7838, 0.9377], ["O", "2i", 0.0821, 0.0867, 0.8327], ["O", "2i", 0.1216, 0.7133, 0.0405], ["O", "2i", 0.1266, 0.0461, 0.4049], ["O", "2i", 0.2768, 0.4449, 0.9813], ["O", "2i", 0.3488, 0.8469, 0.265], ["O", "2i", 0.3632, 0.2898, 0.6902], ["N", "2i", 0.1289, 0.4573, 0.2584], ["N", "2i", 0.2255, 0.6979, 0.4687], ["N", "2i", 0.3522, 0.2306, 0.1289], ["N", "2i", 0.44, 0.8284, 0.7281], ["H", "2i", 0.026, 0.2488, 0.4886], ["H", "2i", 0.1519, 0.5549, 0.7535], ["H", "2i", 0.2237, 0.5367, 0.9908], ["H", "2i", 0.2438, 0.8463, 0.8632], ["H", "2i", 0.2616, 0.9374, 0.6384], ["H", "2i", 0.3005, 0.3955, 0.8739], ["H", "2i", 0.2818, 0.1934, 0.6003], ["H", "2i", 0.313, 0.2071, 0.3366], ["H", "2i", 0.4098, 0.5685, 0.3484], ["H", "2i", 0.4408, 0.8909, 0.5446], ["H", "2i", 0.4698, 0.2532, 0.7218], ["H", "2i", 0.5044, 0.7682, 0.0435]], "relaxed_in": "r²SCAN+rVV10", "starting_structure": "a measured one from the Crystallography Open Database"}, "values": {"mean_charges_e": {"Cu": 1.19, "C": 0.87, "O": -1.24, "N": -1.32, "H": 0.31}, "charges_of_unlike_sites_e": {"C1": 0.43, "C2": 0.34, "C3": 1.74, "C4": 1.72, "C5": 1.05, "C6": 0.72, "C7": 0.36, "C8": 1.06, "C9": 0.45, "H1": 0.19, "H2": 0.11, "H3": 0.62, "H4": 0.13, "H5": 0.13, "H6": 0.63, "H7": 0.62, "H8": 0.16, "H9": 0.17, "H10": 0.14, "H11": 0.63, "H12": 0.13}, "mean_basin_volumes_Å3": {"Cu": 11.8, "C": 8.7, "O": 17.1, "N": 12.3, "H": 4.3}}, "ground_state": {"method": "r²SCAN+rVV10", "program": "our DFT code", "energy_above_hull_meV_per_atom": 192, "magnetic_order": "ferromagnetic", "kind_of_order_is_decided_in_this_method": false}, "notes_on_the_results": {"notes": ["The basins leave out 2% of the cell, where the density is under 0.001 electrons per bohr³.", "The remaining notes are on the crystal's structure and ground state.", "Its volume ends 8% smaller than in the measured structure from which it began. The calculation leaves out thermal and zero-point expansion.", "The magnetic order is undecided, since the lowest states are too close to rank with confidence."]}, "run_times": {"this_property": ["Our DFT code, r²SCAN+rVV10 single point with Bader charges (64 atoms, 80 k-points, spin-polarised): 1.8 min on 16 vCPUs (AMD EPYC)."]}}